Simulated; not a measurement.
{"formula": "AlTi7N8", "space_group": "Fm-3m", "property": "electric field gradients and quadrupole couplings", "method": {"name": "r²SCAN", "program": "dft", "known_error": "In our tests on 74 crystals, 83 quadrupole couplings of various elements lay typically 10% from the measured ones, and within 25% four times in five, though small ones can be far off."}, "notes": ["The gradients are for atoms at rest. Vzz is the tensor's principal value of largest size. A coupling is the size of eQVzz/h, for the isotope's tabulated quadrupole moment Q (Stone, IAEA, INDC(NDS)-0833, 2021). A site's number counts its element's sites in the structure's order."], "values": {"sites": {"Al": {"Vzz_1e21_V_per_m2": 0.0}, "Ti1": {"Vzz_1e21_V_per_m2": 0.0}, "Ti2": {"Vzz_1e21_V_per_m2": -0.76, "asymmetry": 0.75, "isotope": "49Ti", "quadrupole_coupling_size_MHz": 4.51, "highest_NQR_line_MHz": 0.909}, "N1": {"Vzz_1e21_V_per_m2": 0.0}, "N2": {"Vzz_1e21_V_per_m2": 0.84, "asymmetry": 0.0, "Vzz_axis": "along ⟨100⟩ (along its bonds to Al and Ti)", "isotope": "14N", "quadrupole_coupling_size_MHz": 0.416, "highest_NQR_line_MHz": 0.312}}}, "structure": {"cell": {"a": 8.427}, "sites": [["Al", "4a", 0, 0, 0], ["Ti", "4b", 0.5, 0.5, 0.5], ["Ti", "24d", 0, 0.25, 0.25], ["N", "8c", 0.25, 0.25, 0.25], ["N", "24e", 0.2422, 0, 0]], "relaxed_in": "r²SCAN", "starting_structure": "an ordered model of a disordered alloy, made by putting other elements into a structure from the Materials Project or the Crystallography Open Database and relaxing it with the learned potential PET-OMat"}, "ground_state": {"method": "r²SCAN", "program": "dft", "energy_above_hull_meV_per_atom": 72, "magnetic_order": "none"}, "notes_on_the_results": {"notes": ["By Löwdin's projections, N2's p orbital along the axis of Vzz holds 1.45 electrons, and the two across it 1.46 each on average. These counts move charge from anions to cations, so they compare only between sites with like neighbours, and to about 0.03 electron. In our tests an imbalance of under 0.2 electron followed the gradient poorly.", "At Ti2, a coarser mesh of k-points may change the gradient by up to a quarter, or by 0.04 × 10²¹ V/m² where it is small."]}, "run_times": {"this_property": ["r²SCAN single point with electric field gradients, 2 runs (16 atoms): 9 s (9×9×9 k-mesh) and 13 s (11×11×11 k-mesh) on 4 vCPUs (AMD EPYC).", "r²SCAN single point (16 atoms, 11×11×11 k-mesh): 17 s on 4 vCPUs (AMD EPYC).", "Together these used 2.6 vCPU-minutes."]}}